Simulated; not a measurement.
{"formula": "Y5Mg4Cu", "space_group": "P4/mmm", "property": "relaxed structure and formation energy", "method": {"name": "r²SCAN", "program": "dft", "known_error": "On alloys and other crystals with few anions or none in our tests, it missed measured formation enthalpies by 0.05 eV per atom and volumes by 1.5% on average. Its competing phases and elements may have used any of our builds. Put on one zero, their energies agreed within 0.13 meV per atom in nine of ten, but about one magnetic run in fifty ended in another state."}, "notes": ["A learned potential took the relaxation's first steps, and DFT finished it. No distortion of lower symmetry was looked for, except any that an order of spins or orbitals brings, so the crystal may be unstable against one.", "The hull is built from a list of measured and predicted phases of these elements, in the same method. Most of those were relaxed by a learned potential and then loosely by DFT, which in a few left the potential's cell as it was.", "In our tests the cohesive energies of 22 transition metals missed by 0.4 eV per atom on average, and a compound carries its elements' errors in proportion.", "The states at the Fermi level are averaged over about 0.1 eV.", "A label such as Y1 counts that element's sites, in the structure's order.", "The formation energy is relative to hcp Y (ferromagnetic in r²SCAN, unlike the real metal; the moments lower that metal by about 40 meV per Y atom), hcp Mg and fcc Cu.", "Our list of phases has no other structure of this formula, so none was compared."], "caution": "Some of these results are doubtful; see the notes after them.", "values": {"formation_energy_eV_per_atom": -0.117, "energy_above_hull_meV_per_atom": 21, "cohesive_energy_eV_per_atom": 3.25, "band_gap_eV": 0.0, "states_at_fermi_level_per_eV_per_atom": 0.75, "unenhanced_sommerfeld_coefficient_mJ_per_K2_per_mol_of_atoms": 1.77, "density_g_per_cm3": 3.84, "volume_Å3_per_atom": 26.21, "magnetic_order": "ferromagnetic", "kind_of_order_is_decided_in_this_method": false, "net_moment_μB_per_formula_unit": 0.79, "dimensions_of_bonding": 3, "is_polar": false, "nearest_neighbours_Å": {"Y–Cu": 3.06, "Y–Mg": 3.27}, "neighbours": {"Y1": "8 Mg at 3.29 Å and 4 Y at 3.67 Å", "Y2": "8 Mg (4 at 3.27 and 4 at 3.28 Å) and 4 Y at 3.67 Å", "Y3": "4 Cu at 3.06 Å, 5 Y (1 at 3.26 and 4 at 3.67 Å) and 4 Mg at 3.32 Å", "Mg1": "8 Y (4 at 3.28 and 4 at 3.29 Å) and 4 Mg at 3.67 Å", "Mg2": "8 Y (4 at 3.27 and 4 at 3.32 Å) and 4 Mg at 3.67 Å", "Cu": "8 Y at 3.06 Å [cube]"}, "shortest_distances_of_other_pairs_Å": {"Cu–Cu": 3.67, "Mg–Cu": 3.71}, "lowest_mixture_of_other_formulas": [{"formula": "YMg", "space_group": "Pm-3m", "share_of_atoms": 0.8, "formation_energy_eV_per_atom": -0.112, "structure_is_from": "the Materials Project"}, {"formula": "YCu", "space_group": "Pnma", "share_of_atoms": 0.2, "formation_energy_eV_per_atom": -0.242, "structure_is_from": "the Materials Project"}], "energy_above_that_mixture_meV_per_atom": 21}, "structure": {"cell": {"a": 3.667, "c": 19.487}, "sites": [["Y", "1a", 0, 0, 0], ["Y", "2g", 0, 0, 0.2072], ["Y", "2g", 0, 0, 0.4162], ["Mg", "2h", 0.5, 0.5, 0.1038], ["Mg", "2h", 0.5, 0.5, 0.3095], ["Cu", "1d", 0.5, 0.5, 0.5]], "relaxed_in": "r²SCAN", "before_relaxation": {"source": "a calculated one from the Alexandria database", "space_group": "P4/mmm", "cell": {"a": 3.674, "c": 19.336}, "sites": [["Y", "1a", 0, 0, 0], ["Y", "2g", 0, 0, 0.2068], ["Y", "2g", 0, 0, 0.4146], ["Mg", "2h", 0.5, 0.5, 0.1034], ["Mg", "2h", 0.5, 0.5, 0.3086], ["Cu", "1d", 0.5, 0.5, 0.5]]}}, "notes_on_the_results": {"notes": ["The relaxed crystal is itself among the listed phases, one from Alexandria.", "The magnetic order is undecided, since a rougher run with opposed spins, which are slight within the atomic spheres, ended near or below parallel spins and wasn't followed up. DFT often gives a metal weak moments that the real one lacks, so this one's may not be real."]}, "run_times": {"relaxation_and_ground_state": ["The learned potential PET-MAD, first guess at the structure, which DFT may not use (10 atoms): 12 s on 4 vCPUs (AMD EPYC).", "r²SCAN single point, 8 runs (10 atoms): from 9 s (162 k-points, light settings) to 23 s (162 k-points, spin-polarised, light settings) on 4 vCPUs (AMD EPYC), summing to 2.2 min.", "r²SCAN single point, 5 runs (spin-polarised): from 15 s (20 atoms, 98 k-points, light settings) to 39 s (20 atoms, 100 k-points, light settings) on 16 vCPUs, summing to 1.9 min.", "r²SCAN relaxation (10 atoms, 144 k-points, spin-polarised, 4 steps): 16 s on 16 vCPUs (AMD EPYC).", "r²SCAN single point with band energies (10 atoms, 392 k-points, bands at 100 k-points, spin-polarised): 23 s on 16 vCPUs (AMD EPYC).", "Together these used 50 vCPU-minutes."]}}